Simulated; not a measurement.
{"material": "amorphous La₀.₉Y₀.₁O₁.₅ on Si", "family": "amorphous insulators on silicon, germanium and other cubic channels", "design": {"channel": "Si", "host": "La", "guest": "Y", "share": 0.1, "nitrogen": 0}, "what": "one cell of amorphous La₀.₉Y₀.₁O₁.₅", "formula": "La34Y4O57", "method": "Quenched from the melt with the learned potential PET-MAD, which also gave the vibrations, and relaxed with its cell in r²SCAN (our DFT code). The gap with vibrations is from one snapshot, so its difference from the gap at rest is noisy. A gap is at Γ. It passes over one filled level for every 20 anions, and up to as many empty ones that are spread over fewer than ten atoms. The optical permittivity is from r²SCAN in VASP.", "check_against_measurements": {"summary": "This method failed its check, against internal photoemission from one group on 12 channels and photoemission from seven groups on silicon. Between channels, a change in the insulator's conduction edge over the channel's valence edge was 0.68 eV off (root mean square), where 0.5 was allowed and predicting no change gives 0.70. A change of insulator was 0.69 eV off for electrons, against 0.64, and 0.87 for holes, against 0.92. Without silica, both were about twice as far off as predicting no change. Against internal photoemission, the conduction edges of insulators other than silica lay 0.5 eV too low on silicon, on average, and 0.5 eV too high on germanium. Barriers for holes were 0.7 eV too high on average, and Al₂O₃'s and HfO₂'s on silicon 0.9 to 2.3 eV too high. Nine of the alloy channels weren't compared, SiGe among them. The channel's gap, which the barrier for electrons subtracts, is unchecked, as are the density, the permittivity and the bonds.", "properties": {}}, "caveats": ["By our own rule, a cell is partly crystallised if its cations' strongest Bragg peak is over half a perfect crystal's. Glassy ones have 0.15 to 0.4 of it, and some lie between.", "The hybrid's gaps of these glasses can miss those of real films by about 2 eV either way. Silica's is 9.9 eV against a measured 8.9 (Afanas'ev and Stesmans, 2000)."], "quench_ps": 13.8, "partly_crystallised": false, "density_g_cm3": 6.068, "optical_permittivity_zz": 4.245, "gap_ev": {"r2scan": 3.774, "hse06": 4.769, "dielectric_dependent_pbe0": 5.379, "dielectric_dependent_pbe0_with_vibrations": 5.103}, "cations": {"La": {"anions_around": 6.206, "median_bond_angstrom": 2.456}, "Y": {"anions_around": 5.5, "median_bond_angstrom": 2.275}}, "largest_force_left_ev_angstrom": 0.024, "structure_from_learned_potential": {"lattice_angstrom": [[11.788, 0.0, 0.0], [0.0, 11.788, 0.0], [0.0, 0.0, 11.788]], "sites_fractional": [["La", 0.292, 0.3915, 0.4329], ["O", 0.1474, 0.0703, 0.8151], ["La", 0.9402, 0.4039, 0.9471], ["La", 0.704, 0.6041, 0.0345], ["O", 0.6506, 0.5549, 0.3275], ["La", 0.8489, 0.1489, 0.4228], ["La", 0.4087, 0.6954, 0.9621], ["O", 0.0147, 0.6457, 0.6189], ["O", 0.5196, 0.1253, 0.1894], ["Y", 0.2731, 0.1762, 0.9189], ["O", 0.177, 0.3389, 0.859], ["O", 0.7666, 0.4534, 0.8572], ["O", 0.676, 0.9771, 0.0106], ["La", 0.8368, 0.614, 0.7416], ["O", 0.9248, 0.2104, 0.8725], ["La", 0.6253, 0.4207, 0.4882], ["O", 0.0155, 0.5831, 0.8784], ["La", 0.1435, 0.5221, 0.7462], ["O", 0.0685, 0.761, 0.321], ["O", 0.8832, 0.2607, 0.2088], ["O", 0.8794, 0.5246, 0.1021], ["La", 0.0848, 0.2563, 0.2182], ["O", 0.8879, 0.0385, 0.1143], ["La", 0.2214, 0.807, 0.2021], ["La", 0.7677, 0.7084, 0.4231], ["Y", 0.7557, 0.8787, 0.8612], ["O", 0.1636, 0.1436, 0.0696], ["La", 0.4782, 0.6365, 0.2861], ["O", 0.7945, 0.7111, 0.9152], ["O", 0.0245, 0.0969, 0.3412], ["O", 0.983, 0.3985, 0.7005], ["La", 0.2787, 0.926, 0.7451], ["O", 0.4081, 0.5184, 0.1371], ["O", 0.6503, 0.3844, 0.0732], ["La", 0.0122, 0.0406, 0.9685], ["O", 0.3618, 0.0183, 0.9909], ["O", 0.7874, 0.0237, 0.7352], ["O", 0.555, 0.719, 0.1011], ["Y", 0.0696, 0.7508, 0.9452], ["La", 0.6554, 0.9424, 0.5988], ["O", 0.9592, 0.8803, 0.8525], ["O", 0.5514, 0.6018, 0.883], ["La", 0.46, 0.2128, 0.6348], ["O", 0.4656, 0.2851, 0.4504], ["O", 0.7776, 0.7972, 0.6802], ["La", 0.0879, 0.2299, 0.7126], ["O", 0.6754, 0.1535, 0.5472], ["O", 0.2341, 0.7913, 0.8707], ["La", 0.9585, 0.4671, 0.5072], ["O", 0.7616, 0.5551, 0.5645], ["O", 0.8259, 0.3421, 0.454], ["O", 0.1463, 0.9153, 0.585], ["La", 0.2582, 0.4563, 0.0143], ["O", 0.8424, 0.9187, 0.4774], ["O", 0.2985, 0.7039, 0.3562], ["O", 0.517, 0.4109, 0.6716], ["O", 0.2482, 0.9729, 0.3382], ["La", 0.946, 0.921, 0.6472], ["O", 0.7831, 0.7894, 0.2354], ["La", 0.3323, 0.0699, 0.1789], ["O", 0.4542, 0.5286, 0.4607], ["O", 0.0997, 0.4287, 0.3538], ["O", 0.3752, 0.1066, 0.7712], ["O", 0.8974, 0.57, 0.3521], ["La", 0.5696, 0.401, 0.8727], ["La", 0.7857, 0.425, 0.2524], ["O", 0.2908, 0.2605, 0.264], ["La", 0.7907, 0.2139, 0.7229], ["La", 0.0383, 0.5728, 0.2161], ["O", 0.3461, 0.7751, 0.608], ["La", 0.7394, 0.1554, 0.127], ["O", 0.3208, 0.5543, 0.844], ["La", 0.4238, 0.5932, 0.6488], ["La", 0.1614, 0.0791, 0.4709], ["O", 0.1913, 0.6509, 0.0768], ["O", 0.7194, 0.0514, 0.2967], ["La", 0.619, 0.8897, 0.1886], ["O", 0.4058, 0.2978, 0.9889], ["O", 0.5854, 0.8008, 0.4138], ["O", 0.0881, 0.4116, 0.0954], ["O", 0.422, 0.8754, 0.2279], ["O", 0.244, 0.5408, 0.578], ["O", 0.9694, 0.1249, 0.5902], ["La", 0.4018, 0.8714, 0.4368], ["O", 0.5723, 0.9123, 0.7819], ["O", 0.0624, 0.8696, 0.0919], ["O", 0.6096, 0.2155, 0.7987], ["La", 0.16, 0.7215, 0.5024], ["La", 0.4878, 0.3348, 0.1753], ["La", 0.5311, 0.0588, 0.9026], ["O", 0.644, 0.2943, 0.3032], ["Y", 0.5676, 0.1422, 0.3785], ["O", 0.4718, 0.0372, 0.5135], ["O", 0.2368, 0.2474, 0.5654], ["La", 0.933, 0.9125, 0.2559]]}, "structure_after_r2scan": {"lattice_angstrom": [[12.071, 0.034, -0.196], [0.034, 11.756, -0.073], [-0.196, -0.073, 11.555]], "sites_fractional": [["La", 0.2896, 0.4031, 0.4125], ["O", 0.1603, 0.0814, 0.8188], ["La", 0.9406, 0.3967, 0.9496], ["La", 0.7092, 0.6411, 0.056], ["O", 0.6486, 0.5335, 0.3314], ["La", 0.8516, 0.1467, 0.4292], ["La", 0.4239, 0.7203, 0.9252], ["O", 0.0082, 0.673, 0.6099], ["O", 0.5253, 0.1306, 0.1914], ["Y", 0.277, 0.197, 0.9214], ["O", 0.1705, 0.348, 0.8623], ["O", 0.7679, 0.4262, 0.8323], ["O", 0.6552, 0.9571, 0.0292], ["La", 0.8304, 0.6084, 0.7441], ["O", 0.9298, 0.1998, 0.8495], ["La", 0.629, 0.4087, 0.4976], ["O", 0.0048, 0.5955, 0.8711], ["La", 0.1466, 0.527, 0.7546], ["O", 0.081, 0.764, 0.2998], ["O", 0.8846, 0.28, 0.1118], ["O", 0.8724, 0.5344, 0.0884], ["La", 0.0617, 0.2747, 0.2261], ["O", 0.8709, 0.0096, 0.0614], ["La", 0.236, 0.8163, 0.191], ["La", 0.7653, 0.7053, 0.4275], ["Y", 0.792, 0.9088, 0.9131], ["O", 0.1661, 0.1744, 0.0762], ["La", 0.4787, 0.622, 0.2977], ["O", 0.7747, 0.7298, 0.9022], ["O", 0.999, 0.0886, 0.3105], ["O", 0.9989, 0.4085, 0.686], ["La", 0.2866, 0.9371, 0.7478], ["O", 0.3651, 0.4618, 0.2245], ["O", 0.6328, 0.4444, 0.0835], ["La", 0.0365, 0.0546, 0.9745], ["O", 0.3446, 0.037, 0.0074], ["O", 0.7054, 0.0087, 0.7743], ["O", 0.5226, 0.7075, 0.1065], ["Y", 0.0786, 0.7586, 0.9331], ["La", 0.5972, 0.8785, 0.6634], ["O", 0.9664, 0.8904, 0.844], ["O", 0.5536, 0.6091, 0.8338], ["La", 0.4265, 0.2126, 0.6146], ["O", 0.4694, 0.2742, 0.411], ["O", 0.7646, 0.7815, 0.6371], ["La", 0.0743, 0.2273, 0.709], ["O", 0.6934, 0.2086, 0.5472], ["O", 0.2316, 0.79, 0.8509], ["La", 0.9706, 0.4779, 0.4967], ["O", 0.7783, 0.5307, 0.5574], ["O", 0.9196, 0.3217, 0.3814], ["O", 0.1669, 0.9027, 0.5751], ["La", 0.2633, 0.4671, 0.033], ["O", 0.8911, 0.8719, 0.4402], ["O", 0.3108, 0.7149, 0.3574], ["O", 0.5212, 0.3797, 0.6801], ["O", 0.2423, 0.9724, 0.3361], ["La", 0.9508, 0.8848, 0.6282], ["O", 0.7726, 0.772, 0.2084], ["La", 0.3277, 0.0949, 0.1974], ["O", 0.4603, 0.5157, 0.4744], ["O", 0.115, 0.4745, 0.3511], ["O", 0.3921, 0.1268, 0.7831], ["O", 0.8944, 0.578, 0.3417], ["La", 0.5766, 0.41, 0.8835], ["La", 0.7929, 0.4278, 0.2401], ["O", 0.2252, 0.2253, 0.324], ["La", 0.7589, 0.2042, 0.7573], ["La", 0.0343, 0.5897, 0.2014], ["O", 0.4113, 0.7807, 0.621], ["La", 0.7434, 0.1466, 0.114], ["O", 0.3262, 0.5519, 0.8532], ["La", 0.4244, 0.5819, 0.6576], ["La", 0.1456, 0.0808, 0.4542], ["O", 0.192, 0.6579, 0.0701], ["O", 0.7312, 0.0358, 0.2971], ["La", 0.6061, 0.8886, 0.2078], ["O", 0.4062, 0.3134, 0.0073], ["O", 0.5772, 0.7871, 0.4002], ["O", 0.0894, 0.4262, 0.0948], ["O", 0.4201, 0.9083, 0.2365], ["O", 0.2388, 0.5451, 0.5793], ["O", 0.9716, 0.094, 0.5833], ["La", 0.3999, 0.8784, 0.4395], ["O", 0.4794, 0.886, 0.8266], ["O", 0.0761, 0.8805, 0.0805], ["O", 0.6515, 0.2134, 0.922], ["La", 0.1575, 0.7169, 0.4848], ["La", 0.5111, 0.3358, 0.1859], ["La", 0.5191, 0.0577, 0.9315], ["O", 0.6845, 0.2756, 0.3016], ["Y", 0.5875, 0.1354, 0.3845], ["O", 0.5002, 0.0341, 0.5283], ["O", 0.2358, 0.2327, 0.5758], ["La", 0.9306, 0.9009, 0.244]]}, "run_times": ["r²SCAN and HSE06 on the channel's crystal in our DFT code (8 atoms): 26 s on 16 vCPUs (Intel Xeon).", "melt, quench and vibrations of the glass with PET-MAD, 6 runs (95 atoms): 1,788 to 1,852 s each on 4 vCPUs (AMD EPYC).", "r²SCAN relaxation of the glass in our DFT code, 6 runs (95 atoms): 297 to 774 s each on 16 vCPUs (AMD EPYC, Intel Xeon).", "levels of the glass in our DFT code, once with HSE06 and twice with dielectric-dependent PBE0, 6 runs (95 atoms): 332 to 578 s each on 16 vCPUs (AMD EPYC, Intel Xeon).", "melt and quench of the insulator on the channel with PET-MAD, 10 runs (204 atoms): 980 to 2,037 s each on 16 vCPUs (AMD EPYC).", "r²SCAN relaxation of the stack in our DFT code, 10 runs (204 atoms): 153 to 421 s each on 16 vCPUs (AMD EPYC, Intel Xeon)."]}